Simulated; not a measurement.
{"formula": "CaSnO3", "space_group": "Pnma", "property": "core-level binding energy in X-ray photoemission", "of": {"line": "Ca 2p3/2"}, "method": {"name": "HSE06 without the valence electrons' spin–orbit coupling, with a core electron taken out of one atom in a supercell of 80 atoms, and the valence electrons relaxed (ΔSCF)", "program": "dft", "known_error": "In our tests without moments, this calculation in HSE06 missed 25 measured lines of B to Ti by 0.45 eV on average, mostly on the low side."}, "notes": ["The hole leaves the supercell charged. The DFT code adds 0.53 eV for its periodic images, with the electrons' permittivity of 3.9 to 4.0 that it gives in r²SCAN.", "Counted from the valence band's top, an energy tells as much of that top as of the atom's charge, and a spectrum that is counted from the Fermi level would lie higher.", "The energies are the calculation's own, with no measured line to set their scale. In the supercell, the DFT code's search for a lower state of the electrons was off. Satellites, vibrations and surfaces are left out.", "The remaining notes are on the crystal's structure and ground state.", "The gap in r²SCAN is typically 20 to 30% too narrow, by our tests."], "values": {"binding_energy_from_the_valence_band_top_eV": 342.4, "counted_from": "the valence band's top"}, "structure": {"cell": {"a": 5.684, "b": 7.894, "c": 5.513}, "sites": [["Ca", "4c", 0.0533, 0.25, 0.4859], ["Sn", "4a", 0, 0, 0], ["O", "4c", 0.4614, 0.25, 0.6036], ["O", "8d", 0.2013, 0.5543, 0.6979]], "relaxed_in": "r²SCAN", "starting_structure": "a measured one from the Crystallography Open Database"}, "ground_state": {"method": "r²SCAN", "program": "dft", "energy_above_hull_meV_per_atom": 0, "magnetic_order": "none"}, "notes_on_the_results": {"notes": ["The same calculation in plain r²SCAN gives 345.66 eV. Part of that difference is the core's own, and alike in all of the element's crystals."]}, "run_times": {"this_property": ["HSE06 single point (20 atoms, 32 k-points): 29 s on 16 vCPUs (AMD EPYC).", "r²SCAN DFPT permittivity and Born charges with their ground state (20 atoms, 36 k-points, further k-points of its own for the field's response): 19 s on 16 vCPUs (AMD EPYC).", "pydefect, image-charge correction: 1 s on 4 vCPUs (Intel Xeon).", "HSE06 ΔSCF core-level binding energy from a ground state and a spin-polarised core-hole run (80 atoms, 8 k-points): 23 min on 32 vCPUs (AMD EPYC).", "r²SCAN single point (20 atoms, 32 k-points): 12 s on 4 vCPUs (Intel Xeon).", "r²SCAN ΔSCF core-level binding energy from a ground state and a spin-polarised core-hole run (80 atoms, 8 k-points): 92 s on 16 vCPUs (AMD EPYC).", "Together these used 13 vCPU-hours."]}}